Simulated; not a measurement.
{"formula": "Cs3KMn2Cl8", "space_group": "P-3m1", "property": "magnetocrystalline anisotropy and orbital moments", "method": {"name": "r²SCAN with spin–orbit coupling, in the projected form, by second variation", "program": "dft", "known_error": "On insulators with first-row d³ or high-spin d⁵ ions in our tests, it missed the measured anisotropy by up to 0.35 meV per magnetic atom. On eight of those in the DFT code, second variation missed by up to 0.13 meV, which was half of that crystal's measured value, and gave the wrong sign for one with a tiny anisotropy. r²SCAN has no unique form for spins that can tilt. On 60 random magnets with small cells, in the DFT code but with older PAW data and coarser k-meshes, the spin–orbit part in its multicollinear form, which we trust less, differed from the projected form's by a median of 21%, and had the other sign for 6. In the projected form, second variation came within 10% of self-consistent runs for 56 of the 58 of those that had both."}, "notes": ["These values belong to the calculated collinear order, which may well not be the real one, and another order would have others.", "The anisotropy is for 0 K, and includes the dipolar energy. We haven't tested the orbital moments against measurements.", "An element's sites are numbered as they come in the structure.", "The remaining notes are on the crystal's structure and ground state.", "In our tests on five chlorides and bromides, the gap in r²SCAN with a U was up to 1.5 eV too narrow.", "r²SCAN+U+rVV10 can choose the wrong magnetic order, or give one to a crystal that really has none."], "caution": "Some of these results are doubtful; see the notes after them.", "values": {"anisotropy_constant_MJ_per_m3": -0.052, "anisotropy_energy_meV_per_magnetic_atom": -0.076, "easy_plane_at_right_angles_to": "c", "direction_is_clear_of_the_known_error": false, "orbital_moments_μB": {"spins along c": {"Mn": 0.004}, "spins along a": {"Mn": 0.005}}}, "structure": {"cell": {"a": 7.47, "c": 9.747}, "sites": [["Cs", "1a", 0, 0, 0], ["Cs", "2d", "1/3", "2/3", 0.3821], ["K", "1b", 0, 0, 0.5], ["Mn", "2d", "1/3", "2/3", 0.8093], ["Cl", "2d", "1/3", "2/3", 0.0458], ["Cl", "6i", 0.1698, 0.8302, 0.6998]], "relaxed_in": "r²SCAN+U+rVV10 (U = 1.7 eV on Mn)", "starting_structure": "a calculated one from the Alexandria database"}, "ground_state": {"method": "r²SCAN+U+rVV10", "program": "dft", "energy_above_hull_meV_per_atom": 66, "magnetic_order": "antiferromagnetic", "kind_of_order_is_decided_in_this_method": false}, "notes_on_the_results": {"notes": ["In the calculated order, spins are opposed in all of the Mn–Mn pairs at 5.69 Å and in all at 7.41 Å. The real crystal's pattern can be another.", "Spin–orbit coupling is added to the collinear state by second variation. In r²SCAN the spin moments within atomic spheres are Mn ±4.23, Cl1 ±0.04, Cl2 ±0.05 μB. This calculation leaves out the U, so its moments and gap differ from the ground state's. Without spin–orbit coupling, and on a rough k-mesh, the gap is about 4.1 eV.", "The spins come out lying in the plane at right angles to c. Along c they cost 0.076 meV per magnetic atom more, so K = −0.052 MJ/m³. In our tests on insulators semilocal functionals have missed by as much as this K, so which direction is easiest is in some doubt.", "In meV per magnetic atom, the energy along a less that along c is made of −0.062 from spin–orbit coupling in second variation and −0.014 from the dipolar fields between the atoms (without a sample's shape). Half the change in each element's spin–orbit energy is Cs +0.004, K +0.000, Mn −0.043, Cl −0.022. That splits what two elements cause together equally between them, and would add up to the first part if second order were exact.", "Orbital moments are means over a site's atoms, projected on orthogonalised (Löwdin) atomic orbitals, in second variation, and positive where parallel to the atom's spin.", "The dipolar part is summed over the spin density of the run without spin–orbit coupling. It leaves out each atom's field on itself, taking an atom to be all the points that lie nearest to it. With touching spheres as the atoms, it would be −0.020 meV per magnetic atom, in place of −0.014.", "In its projected form, r²SCAN sees the spin density only along the direction that is being tested, so a tilt of the spins away from that direction has no exchange field.", "The finest k-mesh has 144 points, with a smearing of 0.05 eV. The directions are compared by their free energies at that smearing. The PAW data and the cutoff, of 528 eV, are the defaults of the DFT code.", "The remaining notes are on the crystal's structure and ground state.", "The magnetic order is undecided, since the lowest states are too close to rank with confidence.", "The gap depends on the order: in r²SCAN+U+rVV10 and on the same k-points, another state, with a net moment of 10.0 μB per formula unit, has a gap that is 0.06 eV narrower."]}, "run_times": {"this_property": ["r²SCAN single point (14 atoms, 18 k-points, spin-polarised): 24 s on 4 vCPUs (Intel Xeon).", "NumPy and SciPy, dipolar sum over the spin density: 28 s on 4 vCPUs (Intel Xeon).", "r²SCAN single point with force-theorem magnetic anisotropy, continued from the converged state, 2 runs (14 atoms, 18 k-points, spin-polarised): 62 s and 1.9 min (144-point k-mesh for the non-self-consistent bands) on 4 vCPUs (Intel Xeon).", "Together these used 15 vCPU-minutes."]}}